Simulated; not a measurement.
{"formula": "Rb3AuBr6", "space_group": "Immm", "property": "Bader charges", "method": {"name": "r²SCAN+rVV10, with Bader's analysis of the density", "program": "our DFT code", "known_error": "In our tests on over 100 crystals, our DFT code's and VASP's mean charges of an element differed by 0.01 e in the median, and by about 0.3 e at most, in perchlorates, where our DFT code's match a calculation with all the electrons."}, "notes": ["Sites are numbered by element in the order of the structure's list, and are given only where an element's atoms differ by 0.05 e or more.", "A Bader charge is not an oxidation state: in a salt it's usually smaller, and in an alloy it also counts how the atoms share the space.", "Our own script averages the atoms' charges, and gives any maximum of the density on a bond between two like atoms of a non-metal or metalloid to those atoms.", "The values leave out spin–orbit coupling."], "caution": "The crystal's structure or ground state is in some doubt; see the notes after the results.", "values": {"mean_charges_e": {"Rb": 0.85, "Au": 0.44, "Br": -0.5}, "charges_of_unlike_sites_e": {"Br1": -0.76, "Br2": -0.37}, "mean_basin_volumes_Å3": {"Rb": 28.7, "Au": 27.3, "Br": 38.8}}, "structure": {"cell": {"a": 4.85, "b": 7.315, "c": 19.576}, "sites": [["Rb", "2a", 0, 0, 0], ["Rb", "4j", 0.5, 0, 0.3071], ["Au", "2c", 0.5, 0.5, 0], ["Br", "4i", 0, 0, 0.1908], ["Br", "8l", 0, 0.2365, 0.411]], "relaxed_in": "r²SCAN+rVV10", "starting_structure": "a calculated one from the Alexandria database"}, "ground_state": {"method": "r²SCAN+rVV10", "program": "our DFT code", "energy_above_hull_meV_per_atom": 23, "magnetic_order": "none"}, "notes_on_the_results": {"notes": ["The remaining notes are on the crystal's structure and ground state.", "The crystal's relaxation began in space group P2_1/c with 20 atoms in the primitive cell, and ended within 0.03 Å of the higher symmetry of space group Immm.", "Learned potentials relaxed some other structures of this formula and put them higher, and DFT didn't calculate them, so one may still be lower.", "In our tests on compounds of Rh, Ir, Pd, Pt or Au with oxygen or a halogen, so narrow a gap in r²SCAN+rVV10 was typically 45 to 65% narrower than HSE06's, which may itself be too wide."]}, "run_times": {"this_property": ["Our DFT code, r²SCAN+rVV10 single point with Bader charges (10 atoms, 135 k-points): 48 s on 4 vCPUs (Intel Xeon)."]}}